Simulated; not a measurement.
{"formula": "NaBiHgCl6", "space_group": "P-31c", "property": "relaxed structure and formation energy", "method": {"name": "r²SCAN+rVV10", "program": "dft"}, "notes": ["A learned potential took the relaxation's first steps, and DFT finished it. No distortion of lower symmetry was looked for, except any that an order of spins or orbitals brings, so the crystal may be unstable against one.", "The values with spin–orbit coupling rest on a further run, with no atom moved. All the others leave it out. In our tests on four compounds of Pb, formation energies lay 0.12 eV per atom below measured enthalpies on average without the coupling, and 0.03 below with it.", "The hull is built from a list of measured and predicted phases of these elements, in the same method. Most of those were relaxed by a learned potential and then loosely by DFT, which in a few left the potential's cell as it was.", "Without spin–orbit coupling, which lowers free atoms of Tl, Pb, Bi and Po, the cohesive energy is too high.", "The formation energy is relative to bcc Na, rhombohedral Bi, solid Hg and Cl₂ molecules.", "Our list of phases has no other structure of this formula, so none was compared.", "Without spin–orbit coupling, the gap in r²SCAN+rVV10 of a compound of Pb, Bi or Po can be far wider than the real one, as it is in PbTe and Bi₂Te₃.", "With spin–orbit coupling a gap in r²SCAN+rVV10 is usually too narrow, so it needn't be nearer the real one than the gap without."], "values": {"formation_energy_eV_per_atom": -1.287, "energy_above_hull_meV_per_atom": 19, "cohesive_energy_eV_per_atom": 2.65, "band_gap_eV": 3.42, "gap_is_direct": false, "least_direct_gap_eV": 3.48, "density_g_per_cm3": 4.38, "volume_Å3_per_atom": 27.16, "magnetic_order": "none", "formation_energy_with_spin_orbit_eV_per_atom": -1.233, "band_gap_with_spin_orbit_eV": 3.26, "least_direct_gap_with_spin_orbit_eV": 3.32, "dimensions_of_bonding": 3, "is_polar": false, "nearest_neighbours_Å": {"Hg–Cl": 2.68, "Bi–Cl": 2.72, "Na–Cl": 2.81}, "neighbours": {"Na": "6 Cl at 2.81 Å [NaCl₆ octahedron, angles 86 to 94°]", "Bi": "6 Cl at 2.72 Å [BiCl₆ octahedron, angles 85 to 92°]", "Hg": "6 Cl at 2.68 Å [HgCl₆ octahedron]", "Cl": "1 Hg at 2.68 Å, 1 Bi at 2.72 Å and 1 Na at 2.81 Å"}, "shortest_distances_of_other_pairs_Å": {"Bi–Hg": 3.95}, "lowest_mixture_of_other_formulas": [{"formula": "NaBiCl4", "space_group": "P-1", "share_of_atoms": 0.667, "formation_energy_eV_per_atom": -1.537, "structure_is_from": "our own calculations"}, {"formula": "HgCl2", "space_group": "Pnma", "share_of_atoms": 0.333, "formation_energy_eV_per_atom": -0.845, "structure_is_from": "the Materials Project"}], "energy_above_that_mixture_meV_per_atom": 19}, "structure": {"cell": {"a": 6.835, "c": 12.084}, "sites": [["Na", "2b", 0, 0, 0], ["Bi", "2c", "1/3", "2/3", 0.25], ["Hg", "2d", "2/3", "1/3", 0.25], ["Cl", "12i", 0.0048, 0.3487, 0.6248]], "relaxed_in": "r²SCAN+rVV10", "before_relaxation": {"source": "a calculated one from the Alexandria database", "space_group": "P-31c", "cell": {"a": 6.969, "c": 12.603}, "sites": [["Na", "2b", 0, 0, 0], ["Bi", "2c", "1/3", "2/3", 0.25], ["Hg", "2d", "2/3", "1/3", 0.25], ["Cl", "12i", 0.0016, 0.3517, 0.6286]]}}, "notes_on_the_results": {"notes": ["Through its 6 Cl, Na shares corners with 6 Bi and 6 Hg. Through its 6 Cl, Bi shares edges with 3 Hg, and corners with 6 Na. Through its 6 Cl, Hg shares edges with 3 Bi, and corners with 6 Na.", "No moments survive from a start with parallel spins.", "The band gap is indirect, from a point near k = (0.17, 0.17, 0.25) to Γ. The least direct gap lies at Γ. Here k is in the reciprocal axes of the conventional cell."], "on_the_method": {"known_error": "On compounds with a large volume per atom in our tests, it missed measured formation enthalpies by 0.06 eV per atom and volumes by 1.7% on average. Its competing phases and elements may have used any of our builds. Put on one zero, their energies agreed within 0.13 meV per atom in nine of ten, but about one magnetic run in fifty ended in another state."}}, "run_times": {"relaxation_and_ground_state": ["The learned potential PET-MAD, first guess at the structure, which DFT may not use (18 atoms): 15 s on 4 vCPUs (AMD EPYC).", "r²SCAN+rVV10 single point, 3 runs (18 atoms): from 13 s (18 k-points) to 41 s (32 k-points, spin-polarised) on 4 vCPUs (Intel Xeon), summing to 76 s.", "r²SCAN+rVV10 relaxation (18 atoms, 32 k-points, 5 steps): 12 s on 16 vCPUs (Intel Xeon).", "r²SCAN+rVV10 single point with band energies, 2 runs (18 atoms, 32 k-points): 11 s (bands at 15 k-points) and 15 s (bands at 25 k-points) on 16 vCPUs (Intel Xeon).", "r²SCAN+rVV10+SOC single point with band energies, 2 runs (18 atoms, 18 k-points): 15 s (with a search for the band edges over many further k-points) and 30 s (bands at 10 k-points) on 16 vCPUs (Intel Xeon).", "Together these used 28 vCPU-minutes."]}}